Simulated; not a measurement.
{"formula": "NaHoGeO4", "space_group": "Pnma", "property": "refractive index and optical absorption", "method": {"name": "r²SCAN by independent particles, moved to HSE06's gap, without excitons, local fields, phonons or spin–orbit coupling", "program": "our DFT code"}, "notes": ["The 4f electrons of Ho are held in the core, so every transition from or to them is missing, and the real crystal can absorb light below these onsets.", "The remaining notes are on the crystal's structure and ground state.", "Ho is calculated as trivalent, with its 4f electrons held in the core, so their moment and levels are left out. Its PAW file is pslibrary's, regenerated with an added f projector that was set by agreement with VASP.", "The gap in r²SCAN is usually too narrow, but the 4f levels that are left out, above all Pr's and Tb's, can really lie inside a wide gap, and make the real one narrower still."], "structure": {"cell": {"a": 11.363, "b": 6.406, "c": 5.252}, "sites": [["Na", "4a", 0, 0, 0], ["Ho", "4c", 0.2229, 0.25, 0.4959], ["Ge", "4c", 0.403, 0.25, 0.0552], ["O", "4c", 0.046, 0.25, 0.3247], ["O", "4c", 0.3897, 0.25, 0.7276], ["O", "8d", 0.1738, 0.5416, 0.7089]], "relaxed_in": "r²SCAN", "starting_structure": "a measured one from the Crystallography Open Database"}, "values": {"refractive_index_at_long_wavelengths": 1.72, "electronic_permittivity": 2.96, "refractive_index_at_589_nm": 1.74, "refractive_index_at_589_nm_by_polarisation": {"along a": 1.76, "along b": 1.73, "along c": 1.74}, "birefringence_at_long_wavelengths": 0.028, "birefringence_at_589_nm": 0.028, "abbe_number": 51, "onset_of_direct_absorption_at_1_per_μm_eV": 5.74, "onset_above_band_gap_eV": 0.23, "onset_of_direct_absorption_at_10_per_μm_eV": 6.53, "direct_absorption_at_589_nm_per_μm": 0, "efficiency_of_an_ideal_solar_cell_0.5_μm_thick_by_direct_absorption_percent": 0.0}, "ground_state": {"method": "r²SCAN", "program": "our DFT code", "energy_above_hull_meV_per_atom": 0, "magnetic_order_without_4f_moments": "none"}, "notes_on_the_results": {"notes": ["Every transition is moved up by 1.13 eV, which makes the least direct gap 5.65 eV, as in HSE06. The band gap in HSE06 is 5.51 eV, and without phonons nothing is absorbed between the two.", "The transition across r²SCAN's least direct gap, at Γ, is allowed: its Kane energy 2|p|²/m is 1.72 eV, as a mean over polarisations (0.00 along a, 5.2 along b and 0.00 along c). That is summed over the 3 transitions within about 0.03 eV of the lowest.", "Some polarisation reaches 1 per μm at 5.67 eV, and at 5.96 eV all of them do, a spread of 0.28 eV. By axis, it is first reached at 5.93 eV along a, 5.67 eV along b and 5.96 eV along c.", "Up to 13 eV, the mean ε₂, smoothed, has a peak of 4.7 at 9.2 eV.", "The onsets share the error of HSE06's gap. In our tests on crystals other than halides to which it gave 4 to 6 eV, HSE06 missed 14 measured band gaps by 0.4 eV on average, nearly always too narrow, and 28 edges of absorption by as much, either way."], "on_the_method": {"known_error": "We have no test with 4f electrons held in the core, and in our tests on 54 other crystals with direct gaps over 1.2 eV, it missed the refractive index measured below the gap by 3% on average."}}, "run_times": {"this_property": ["Our DFT code, HSE06 single point with band energies (28 atoms, 18 k-points, bands at 6 k-points): 3.5 min on 16 vCPUs (AMD EPYC).", "Our DFT code, r²SCAN single point with independent-particle optics, 2 runs (28 atoms, 48 k-points): 43 s (1 k-point for the optics, 73 empty bands) and 15 min (103 empty bands) on 4 vCPUs (AMD EPYC).", "Together these used 2.0 vCPU-hours."]}}